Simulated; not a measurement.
{"material": "Hf0.5Zr0.5O2 with Gd on 3.12% of the cation sites, Ga on 3.12% of the cation sites and compensating vacancies on 1.56% of the O sites, stress-free", "series": ["Hf0.5Zr0.5O2 with 1 X on cation sites, 1 Ga on cation sites and 1 anion vacancy, in a cell of 32 formula units, stress-free: the element X changes", "Fluorite oxides with 1 Gd on cation sites, 1 Ga on cation sites and 1 anion vacancy, in a cell of 32 formula units, stress-free: the host changes", "Hf0.5Zr0.5O2 with n Gd on cation sites, n Ga on cation sites and n anion vacancies, in a cell of 32 formula units, stress-free: the number n changes"], "method": "Plane-wave PAW DFT in our DFT code, with static nuclei, in a neutral periodic cell of 32 formula units, Hf15Zr15GdGaO63. Structures were searched with the learned potential PET-MAD, which also proposed the steps, and relaxed on r²SCAN+rVV10's forces at the k-point (¼, ¼, ¼). Values in r²SCAN, PBEsol and LDA are each relaxed again in that functional, on its own lattice, and HSE06's are single points on the r²SCAN+rVV10 structures. Energies, gaps and charges are taken on four k-points that include Γ, after a search for lower electronic states, which also tries spin in the main method, and in the others if the gap is narrow. A gap is between the last filled and the first empty level there, a defect's included. The smooth cutoff is centred at 570 eV, or 510 eV in HSE06. The cell's edges are free and its angles held, but for the monoclinic phase's own. The polar phase's long axis is a, its polar and spacer layers alternate along b, and its polar axis is c. Space groups are those of the pure oxides. Each phase was tested for a plateau by relaxing its atoms further, towards 0.001 eV/Å, and then its cell if they moved, and any fall of over 0.5 meV per formula unit was kept. The cations are in one fixed quasi-random arrangement. The 4f shell of Gd is held in the core. Coordinations are Hoppe's effective ones, with their weighted bond lengths. PET-MAD tried each compensating vacancy or guest anion on each site in turn, separately in each stress-free phase. The search for the tetragonal phase leans against forms in which Hf and Zr lose their eighth bond, and of two searches for a sevenfold phase, one that keeps it whole is preferred to one that half collapses. Two cells' levels are lined up by the mean electrostatic potential at their O atoms. There is no vibrational, surface or interface energy.", "known_errors": ["The checks against measurements give mean differences, for r²SCAN+rVV10 unless another method is named. Our marks were set beforehand. A value's is in brackets, and changes between compositions or stresses have to be within 50% of their size, with 80% going the right way.", "The polar phase's lattice constants, against measured ones of HfO2 with Ce, Y or Zr and of ZrO2: 0.6% off on 16 values (mark 1%). This met our marks.", "The HSE06 gap, against a film of Hf0.5Zr0.5O2: 6% too high on 1 value (mark 10%). This met our marks.", "The tetragonal phase's energy over the monoclinic's at 0 K, against the heats of that change in hot HfO2 and ZrO2: 28% too high on 2 values (mark 30%); the change is 98% off. This missed our marks.", "Whether the dopants with which one lab found a high remanent polarisation (Y, La, Sr, Ba, Nd, Sm and Er) favour polar over monoclinic HfO2, at 6.25%, more than those with a low one (Al, Ga, In, Mg, Co and Ni): 42 of 42 pairs go the right way. This met our marks. The order within either group wasn't tested.", "Which way HfO2's phases move with more Y, Sr, Ba, Mg or Ce, against experiment: 5 of 6 go the right way. This met our marks. The wrong one is Mg's.", "Other dopants weren't checked, nor the effects of vacancies or strain.", "VASP's r²SCAN+rVV10 differs by 6% on 23 energies (of 36 meV per formula unit on average).", "In undoped crystals, on 33 energies (of 47 meV per formula unit on average), the differences from the RPA are 6% for r²SCAN+rVV10, 33% for r²SCAN, 13% for PBEsol, 35% for LDA and 50% for HSE06.", "A doped cell's stress-free phases are searched twice, the second time harder. So a lower form may remain.", "Another quasi-random arrangement of the dopants changed 84 energies between phases by 24% on average, and 28 meV per formula unit at most."], "energy_over_the_polar_phase_meV_per_formula_unit": {"monoclinic (P2₁/c)": {"r²SCAN+rVV10": -30.6, "r²SCAN": -46.9, "PBEsol": -47.7, "LDA": -34.8, "HSE06": -57.4, "methods_agree_on_the_sign": "yes"}, "antipolar orthorhombic (Pbca)": {"r²SCAN+rVV10": -14.9, "r²SCAN": -11.2, "PBEsol": -12.6, "LDA": -13.8, "HSE06": -8.8, "methods_agree_on_the_sign": "yes"}, "tetragonal (P4₂/nmc)": {"r²SCAN+rVV10": 13.1, "r²SCAN": 14.8, "PBEsol": 12.8, "LDA": 2.9, "HSE06": 13.7, "methods_agree_on_the_sign": "yes"}}, "lowest_of_these": {"r²SCAN+rVV10": "monoclinic", "r²SCAN": "monoclinic", "PBEsol": "monoclinic", "LDA": "monoclinic", "HSE06": "monoclinic"}, "r²SCAN+rVV10_over_the_polar_phase_in_two_other_quasi_random_arrangements_searched_once_meV_per_formula_unit": [{"monoclinic": -17.4, "antipolar": -12.4, "tetragonal": 22.6}, {"monoclinic": -34.8, "antipolar": -15.4, "tetragonal": 8.7}], "changes": {"from": "Hf0.5Zr0.5O2, stress-free", "the monoclinic (P2₁/c) phase's energy over the polar phase's, in meV per formula unit": {"r²SCAN+rVV10": 8.3, "r²SCAN": 8.8, "PBEsol": 8.7, "LDA": 9.4, "HSE06": 8.2, "methods_agree_on_the_sign": "yes"}, "the antipolar orthorhombic (Pbca) phase's energy over the polar phase's, in meV per formula unit": {"r²SCAN+rVV10": 1.9, "r²SCAN": 1.8, "PBEsol": 1.4, "LDA": 2.1, "HSE06": 1.7, "methods_agree_on_the_sign": "too close to tell"}, "the tetragonal (P4₂/nmc) phase's energy over the polar phase's, in meV per formula unit": {"r²SCAN+rVV10": -40.8, "r²SCAN": -41.6, "PBEsol": -37.7, "LDA": -36.3, "HSE06": -40.5, "methods_agree_on_the_sign": "yes"}, "the polar phase's gap, in eV": {"r²SCAN+rVV10": -0.59, "r²SCAN": -0.56, "PBEsol": -0.48, "LDA": -0.49, "HSE06": -0.62, "methods_agree_on_the_sign": "yes"}, "the polar phase's last filled and first empty levels, in eV": {"HSE06": [0.05, -0.56]}}, "phases": {"polar orthorhombic (Pca2₁)": {"search": "PET-MAD relaxed 91 starts, of which 91 kept this phase, and r²SCAN+rVV10 refined 14.", "r²SCAN+rVV10": {"a_b_c_A": [5.246, 5.05, 5.079], "volume_per_cation_site_A3": 33.64, "by_element": {"Gd": {"coordination": 6.8, "bond_A": 2.29, "bader_charge_e": 2.21}, "Hf": {"coordination": 6.7, "bond_A": 2.132, "bader_charge_e": 2.73}, "Zr": {"coordination": 6.6, "bond_A": 2.14, "bader_charge_e": 2.68}, "Ga": {"coordination": 4.4, "bond_A": 1.94, "bader_charge_e": 1.99}, "O": {"coordination": 3.4, "bond_A": 2.132, "bader_charge_e": -1.36}}, "mean_anion_shifts_from_fluorite_A": {"tetragonal_along_a": 0.337, "polar_along_c": 0.262, "antipolar_along_c": 0.251}, "rms_shift_from_the_pure_phase_A": 0.11}, "r²SCAN": {"a_b_c_A": [5.264, 5.061, 5.093]}, "PBEsol": {"a_b_c_A": [5.239, 5.044, 5.072]}, "LDA": {"a_b_c_A": [5.191, 5.007, 5.03]}, "gap_eV": {"r²SCAN+rVV10": 3.99, "r²SCAN": 4.02, "PBEsol": 3.55, "LDA": 3.56, "HSE06": 5.1}, "lowest_sites_found": [{"what": "anion vacancy", "bonded_sites": ["Ga", "Zr", "Zr"], "nearest_dopant_A": 2.1}]}, "monoclinic (P2₁/c)": {"search": "PET-MAD relaxed 91 starts, of which 91 kept this phase, and r²SCAN+rVV10 refined 14.", "r²SCAN+rVV10": {"a_b_c_A": [5.285, 5.121, 5.203], "angles_deg": [90.0, 90.0, 99.2], "volume_per_cation_site_A3": 34.76, "by_element": {"Gd": {"coordination": 6.8, "bond_A": 2.28, "bader_charge_e": 2.19}, "Hf": {"coordination": 6.7, "bond_A": 2.129, "bader_charge_e": 2.72}, "Zr": {"coordination": 6.6, "bond_A": 2.133, "bader_charge_e": 2.68}, "Ga": {"coordination": 4.6, "bond_A": 1.965, "bader_charge_e": 1.99}, "O": {"coordination": 3.4, "bond_A": 2.13, "bader_charge_e": -1.35}}}, "r²SCAN": {"a_b_c_A": [5.323, 5.145, 5.201], "angles_deg": [90.0, 90.0, 99.4]}, "PBEsol": {"a_b_c_A": [5.292, 5.123, 5.192], "angles_deg": [90.0, 90.0, 99.5]}, "LDA": {"a_b_c_A": [5.235, 5.077, 5.158], "angles_deg": [90.0, 90.0, 99.4]}, "gap_eV": {"r²SCAN+rVV10": 4.12, "r²SCAN": 4.15, "PBEsol": 3.72, "LDA": 3.69, "HSE06": 5.26}, "last_filled_and_first_empty_levels'_shifts_from_the_polar_phase_eV": {"HSE06": [-0.02, 0.14]}, "lowest_sites_found": [{"what": "anion vacancy", "bonded_sites": ["Ga", "Zr", "Zr"], "nearest_dopant_A": 2.1}]}, "antipolar orthorhombic (Pbca)": {"search": "PET-MAD relaxed 91 starts, of which 91 kept this phase, and r²SCAN+rVV10 refined 13.", "r²SCAN+rVV10": {"a_b_c_A": [5.237, 5.021, 5.08], "volume_per_cation_site_A3": 33.4, "by_element": {"Gd": {"coordination": 6.9, "bond_A": 2.301, "bader_charge_e": 2.21}, "Hf": {"coordination": 6.8, "bond_A": 2.137, "bader_charge_e": 2.73}, "Zr": {"coordination": 6.6, "bond_A": 2.139, "bader_charge_e": 2.68}, "Ga": {"coordination": 4.9, "bond_A": 1.97, "bader_charge_e": 2.0}, "O": {"coordination": 3.4, "bond_A": 2.134, "bader_charge_e": -1.35}}}, "r²SCAN": {"a_b_c_A": [5.247, 5.036, 5.095]}, "PBEsol": {"a_b_c_A": [5.23, 5.016, 5.074]}, "LDA": {"a_b_c_A": [5.19, 4.977, 5.03]}, "gap_eV": {"r²SCAN+rVV10": 4.2, "r²SCAN": 4.27, "PBEsol": 3.76, "LDA": 3.73, "HSE06": 5.34}, "last_filled_and_first_empty_levels'_shifts_from_the_polar_phase_eV": {"HSE06": [-0.16, 0.07]}, "lowest_sites_found": [{"what": "anion vacancy", "bonded_sites": ["Ga", "Zr", "Zr"], "nearest_dopant_A": 2.1}]}, "tetragonal (P4₂/nmc)": {"search": "PET-MAD relaxed 91 starts, of which 91 kept this phase, and r²SCAN+rVV10 refined 18.", "r²SCAN+rVV10": {"a_b_c_A": [5.188, 5.078, 5.078], "volume_per_cation_site_A3": 33.44, "by_element": {"Gd": {"coordination": 7.8, "bond_A": 2.348, "bader_charge_e": 2.22}, "Hf": {"coordination": 6.5, "bond_A": 2.132, "bader_charge_e": 2.73}, "Zr": {"coordination": 6.5, "bond_A": 2.142, "bader_charge_e": 2.69}, "Ga": {"coordination": 4.0, "bond_A": 1.876, "bader_charge_e": 2.0}, "O": {"coordination": 3.2, "bond_A": 2.133, "bader_charge_e": -1.36}}, "rms_shift_from_the_pure_phase_A": 0.2, "share_of_Hf_and_Zr_with_eight_bonds_of_those_that_vacancies_allow": 0.8}, "r²SCAN": {"a_b_c_A": [5.214, 5.09, 5.093]}, "PBEsol": {"a_b_c_A": [5.174, 5.072, 5.071]}, "LDA": {"a_b_c_A": [5.103, 5.029, 5.025]}, "gap_eV": {"r²SCAN+rVV10": 4.55, "r²SCAN": 4.59, "PBEsol": 4.09, "LDA": 4.1, "HSE06": 5.68}, "last_filled_and_first_empty_levels'_shifts_from_the_polar_phase_eV": {"HSE06": [-0.13, 0.45]}, "lowest_sites_found": [{"what": "anion vacancy", "bonded_sites": ["Hf", "Zr", "Zr", "Zr"], "nearest_dopant_A": 4.0}]}, "non-polar orthorhombic (Pbcn)": {"search": "PET-MAD relaxed 91 starts, of which 91 kept this phase, and r²SCAN+rVV10 refined 12.", "not_found": "In r²SCAN+rVV10 it relaxed to a structure nearer to the tetragonal phase. It ended 0.30 Å rms from the pure tetragonal phase, with 2 atoms over 0.7 Å from its sites, and 10% of the way to the antipolar phase. That end lies at +19.7 meV per formula unit from the polar phase."}}, "r²SCAN+rVV10_structure_of_the_polar_phase": {"cell_A": [[10.493, 0.0, 0.0], [0.0, 10.1, 0.0], [0.0, 0.0, 10.157]], "fractional_positions": {"Gd": "0.0114 0.0067 0.0008", "Hf": "0.0171 0.0045 0.5051; 0.9863 0.2398 0.7474; 0.0189 0.5106 0.4980; 0.9881 0.7383 0.2556; 0.2618 0.2452 0.4969; 0.2661 0.7399 0.4988; 0.4808 0.2457 0.2493; 0.4833 0.2417 0.7481; 0.5173 0.5095 0.9992; 0.5154 0.5092 0.4975; 0.4864 0.7418 0.2487; 0.7331 0.0101 0.7491; 0.7665 0.2438 0.9979; 0.7628 0.2429 0.5029; 0.7665 0.7436 0.9978", "Zr": "0.9783 0.2306 0.2630; 0.0080 0.5122 0.9916; 0.9824 0.7411 0.7474; 0.2345 0.0084 0.2528; 0.2364 0.0083 0.7508; 0.2652 0.2447 0.9990; 0.2358 0.5069 0.7523; 0.2667 0.7372 0.0063; 0.5144 0.0103 0.9977; 0.5130 0.0089 0.4991; 0.4835 0.7426 0.7494; 0.7302 0.0090 0.2474; 0.7371 0.5105 0.2477; 0.7328 0.5069 0.7461; 0.7647 0.7431 0.4986", "Ga": "0.2550 0.5059 0.2577", "O": "0.1308 0.1619 0.1363; 0.1137 0.1380 0.3815; 0.1338 0.1442 0.6240; 0.1233 0.1517 0.8707; 0.1706 0.4028 0.3981; 0.0691 0.4060 0.6702; 0.1776 0.4103 0.9316; 0.1379 0.5988 0.1409; 0.1148 0.6542 0.3866; 0.1370 0.6406 0.6288; 0.1135 0.6451 0.8803; 0.0766 0.8995 0.1886; 0.1870 0.9122 0.4374; 0.0658 0.9105 0.6817; 0.1930 0.9034 0.9262; 0.3814 0.1099 0.1262; 0.3636 0.1112 0.3756; 0.3831 0.1097 0.6235; 0.3692 0.1076 0.8744; 0.3189 0.3529 0.1757; 0.4285 0.3442 0.4272; 0.3154 0.3423 0.6731; 0.4306 0.3459 0.9222; 0.3966 0.6124 0.1218; 0.3650 0.6034 0.3700; 0.3849 0.6053 0.6222; 0.3655 0.6062 0.8750; 0.3180 0.8390 0.1827; 0.4337 0.8384 0.4282; 0.3177 0.8401 0.6767; 0.4348 0.8386 0.9313; 0.6310 0.1505 0.1241; 0.6131 0.1475 0.3750; 0.6333 0.1446 0.6253; 0.6149 0.1475 0.8739; 0.5761 0.4062 0.1754; 0.6817 0.4087 0.4257; 0.5661 0.4077 0.6741; 0.6833 0.4098 0.9283; 0.6397 0.6450 0.1260; 0.6163 0.6442 0.3741; 0.6328 0.6438 0.6236; 0.6164 0.6445 0.8756; 0.5660 0.9113 0.1784; 0.6818 0.9115 0.4289; 0.5655 0.9122 0.6807; 0.6840 0.9131 0.9292; 0.8717 0.1168 0.1335; 0.8651 0.1067 0.3783; 0.8836 0.1051 0.6248; 0.8583 0.1154 0.8702; 0.8538 0.3646 0.1665; 0.9281 0.3425 0.4300; 0.8168 0.3398 0.6773; 0.9353 0.3404 0.9231; 0.8895 0.6166 0.1216; 0.8685 0.6051 0.3735; 0.8840 0.6052 0.6216; 0.8642 0.5997 0.8724; 0.8214 0.8468 0.1748; 0.9316 0.8419 0.4282; 0.8147 0.8419 0.6760; 0.9264 0.8292 0.9189"}}, "run_times": ["one phase's search with PET-MAD, and its r²SCAN+rVV10 relaxations in our DFT code, 20 runs (95 atoms): 617 to 2,725 s each on 8 vCPUs (AMD EPYC, AMD EPYC 9755, Intel Xeon).", "tighter r²SCAN+rVV10 relaxations of the phases in our DFT code, 12 runs (95 atoms): 65 to 198 s each on 8 vCPUs (AMD EPYC, Intel Xeon).", "r²SCAN+rVV10 single points in our DFT code, with a search for lower electronic states and Bader charges (95 atoms): 1,652 s on 8 vCPUs (AMD EPYC).", "the phases, bands and saddle relaxed again in r²SCAN, in our DFT code, with steps from PET-MAD (95 atoms): 1,682 s on 8 vCPUs (Intel Xeon).", "tighter r²SCAN relaxations of the phases in our DFT code (95 atoms): 282 s on 8 vCPUs (AMD EPYC).", "r²SCAN single points in our DFT code, with a search for lower electronic states (95 atoms): 631 s on 8 vCPUs (AMD EPYC).", "the phases, bands and saddle relaxed again in PBEsol, in our DFT code, with steps from PET-MAD (95 atoms): 1,264 s on 8 vCPUs (AMD EPYC).", "tighter PBEsol relaxations of the phases in our DFT code (95 atoms): 225 s on 8 vCPUs (Intel Xeon).", "PBEsol single points in our DFT code, with a search for lower electronic states (95 atoms): 410 s on 8 vCPUs (Intel Xeon).", "the phases, bands and saddle relaxed again in LDA, in our DFT code, with steps from PET-MAD (95 atoms): 1,690 s on 8 vCPUs (Intel Xeon).", "tighter LDA relaxations of the phases in our DFT code (95 atoms): 198 s on 8 vCPUs (Intel Xeon).", "LDA single points in our DFT code, with a search for lower electronic states (95 atoms): 1,361 s on 8 vCPUs (Intel Xeon).", "HSE06 single points in our DFT code, with a search for lower electronic states (95 atoms): 2,095 s on 16 vCPUs (AMD EPYC).", "r²SCAN+rVV10 single points in our DFT code, with a search for lower electronic states, 2 runs (95 atoms): 204 to 252 s each on 8 vCPUs (Intel Xeon)."]}